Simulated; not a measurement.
{"formula": "Sr2F5", "space_group": "Ibam", "property": "Bader charges", "method": {"name": "r²SCAN, with Bader's analysis of the density", "program": "our DFT code", "known_error": "In our tests on over 100 crystals, our DFT code's and VASP's mean charges of an element differed by 0.01 e in the median, and by about 0.3 e at most, in perchlorates, where our DFT code's match a calculation with all the electrons."}, "notes": ["Sites are numbered by element in the order of the structure's list, and are given only where an element's atoms differ by 0.05 e or more.", "A Bader charge is not an oxidation state: in a salt it's usually smaller, and in an alloy it also counts how the atoms share the space.", "Our own script averages the atoms' charges, and gives any maximum of the density on a bond between two like atoms of a non-metal or metalloid to those atoms.", "Electrons between the atoms, as in an electride, count as an atom's unless the density has a maximum there.", "The remaining notes are on the crystal's structure and ground state.", "Without a U, r²SCAN can turn an insulating oxide or halide with moments into a metal.", "r²SCAN can give a metal moments that are too large, or that the real one lacks, and can choose the wrong order."], "caution": "The crystal's structure or ground state is in some doubt; see the notes after the results.", "structure": {"cell": {"a": 6.52, "b": 12.836, "c": 4.68}, "sites": [["Sr", "8j", 0.2294, 0.3831, 0], ["F", "4a", 0, 0, 0.25], ["F", "8g", 0, 0.2337, 0.25], ["F", "8j", 0.1442, 0.5771, 0]], "relaxed_in": "r²SCAN", "starting_structure": "a calculated one from the Alexandria database"}, "values": {"mean_charges_e": {"Sr": 1.73, "F": -0.69}, "charges_of_unlike_sites_e": {"F1": -0.58, "F2": -0.6, "F3": -0.84}, "mean_basin_volumes_Å3": {"Sr": 15.5, "F": 13.4}}, "ground_state": {"method": "r²SCAN", "program": "our DFT code", "energy_above_hull_meV_per_atom": 32, "magnetic_order": "ferromagnetic", "kind_of_order_is_decided_in_this_method": false}, "notes_on_the_results": {"notes": ["The remaining notes are on the crystal's structure and ground state.", "The magnetic order is undecided, since the lowest states are too close to rank with confidence."]}, "run_times": {"this_property": ["Our DFT code, r²SCAN single point with Bader charges (14 atoms, 480 k-points, spin-polarised): 28 s on 16 vCPUs (AMD EPYC)."]}}